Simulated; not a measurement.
{"formula": "Ni6AlGe", "space_group": "P4/mmm", "property": "electric field gradients and quadrupole couplings", "method": {"name": "r²SCAN", "program": "our DFT code", "known_error": "In our tests on 74 crystals, none a known magnet or with a U, 83 quadrupole couplings lay typically 10% from the measured ones, but small ones can be far off, and in four salts with nearly degenerate d orbitals Fe's Mössbauer splittings were mostly 1.6 to 3 times too large."}, "notes": ["The gradients are for atoms at rest. Vzz is the tensor's principal value of largest size. A coupling is the size of eQVzz/h, for the isotope's tabulated quadrupole moment Q (Stone, IAEA, INDC(NDS)-0833, 2021). A site's number counts its element's sites in the structure's order.", "The gradients are those of the magnetic state, whose order, uneven filling of the orbitals or slight distortion can give a site a gradient or an asymmetry that the structure's symmetry forbids. Where it makes a site's atoms differ, the largest is given. An NQR line leaves out the hyperfine field of that order, which would split it."], "caution": "Some of these results are doubtful; see the notes after them.", "structure": {"cell": {"a": 3.528, "c": 7.066}, "sites": [["Ni", "1a", 0, 0, 0], ["Ni", "1b", 0, 0, 0.5], ["Ni", "4i", 0, 0.5, 0.2501], ["Al", "1c", 0.5, 0.5, 0], ["Ge", "1d", 0.5, 0.5, 0.5]], "relaxed_in": "r²SCAN", "starting_structure": "a calculated one from the Materials Project"}, "values": {"sites": {"Ni1": {"Vzz_1e21_V_per_m2": -1.72, "asymmetry": 0.0, "isotope": "61Ni", "quadrupole_coupling_size_MHz": 6.74, "highest_NQR_line_MHz": 3.37}, "Ni2": {"Vzz_1e21_V_per_m2": -4.0, "asymmetry": 0.0, "isotope": "61Ni", "quadrupole_coupling_size_MHz": 15.7, "highest_NQR_line_MHz": 7.84}, "Ni3": {"Vzz_1e21_V_per_m2": -2.93, "asymmetry": 0.07, "isotope": "61Ni", "quadrupole_coupling_size_MHz": 11.5, "highest_NQR_line_MHz": 5.75}, "Al": {"Vzz_1e21_V_per_m2": -0.04}, "Ge": {"Vzz_1e21_V_per_m2": 0.6, "asymmetry": 0.0, "isotope": "73Ge", "quadrupole_coupling_size_MHz": 2.82, "highest_NQR_line_MHz": 0.471}}}, "ground_state": {"method": "r²SCAN", "program": "our DFT code", "energy_above_hull_meV_per_atom": 0, "magnetic_order": "ferromagnetic"}, "notes_on_the_results": {"notes": ["By Löwdin's projections, Al's p orbital along the axis of Vzz holds 0.85 electrons, and the two across it 0.84 each on average. These counts move charge from anions to cations, so they compare only between sites with like neighbours, and to about 0.03 electron. In our tests an imbalance of under 0.2 electron followed the gradient poorly.", "The gradient at Ni1, Ni2 and Ni3 is less sure than the known error says. In our repeats of gradients over 0.3 × 10²¹ V/m² that passed our other checks, our DFT code's and VASP's sizes differed by over a quarter at 17 of 48 sites of Ni and 12 of 44 of Ir, against 4% of all others.", "At Ni1, Ni2, Ni3 and Ge, a coarser mesh of k-points may change the gradient by up to a quarter, or by 0.04 × 10²¹ V/m² where it is small.", "At Al the asymmetry comes out as 0.00, with Vzz along c, and 27Al's coupling and highest NQR line as 0.137 and 0.041 MHz. Only Vzz is given as a value, and it shows only that the gradient is near zero, since in a metal so small a one may be mostly the k-mesh's noise.", "The remaining notes are on the crystal's structure and ground state.", "DFT often gives a metal weak moments that the real one lacks, so this one's may not be real."]}, "run_times": {"this_property": ["Our DFT code, r²SCAN single point with electric field gradients, 2 runs (8 atoms, spin-polarised): 36 s (2,028 k-points) and 56 s (4,536 k-points) on 16 vCPUs (AMD EPYC).", "Our DFT code, r²SCAN single point (8 atoms, 968 k-points, spin-polarised): 68 s on 4 vCPUs (AMD EPYC).", "Together these used 29 vCPU-minutes."]}}